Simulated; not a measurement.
{"material": "amorphous Nb₆₀Ti₁₉Hf₁₃Zr₈ oxide", "family": "optical oxide films and glasses", "design": {"base": "Nb", "second": "Hf", "second_percent": 13, "third": "Ti", "third_percent": 19, "fourth": "Zr", "fourth_percent": 8}, "nominal_atomic_percent": {"Hf": 3.94, "Nb": 18.18, "O": 69.7, "Ti": 5.76, "Zr": 2.42}, "method": "One cell of this glass, which learned potentials quenched from the melt and DFT then relaxed. One cell's values scatter about the glass's. Springs kept the hot anions from pairing. So fast a quench leaves more disorder than a real glass has, and the composition may really crystallise or unmix. VASP then calculated the cells in r²SCAN+rVV10 at one k-point, without spin. A learned potential proposes how the ions follow a strain or a field, and directions in which it slides are pinned. That can leave one cell's modulus a fifth too high. The moduli are Voigt's averages, an upper bound. Neighbours are counted within 1.32 times the cation's usual distance to its three nearest anions, and their means are over the cations. The mean bond length averages each kind of bond's median. The formation energy is from the elements' crystals and molecules, with no correction. The electrons' responses are plain r²SCAN's. The spectrum is of independent electrons on a finer mesh, with the empty bands raised by HSE06's shift. Tauc's line is fitted where α is 30,000 to 200,000 per cm, and no gap is given where it ends well below the cells' lowest transitions. The index is at 633 nm, from ε∞ in a finite field, with that spectrum's dispersion.", "check_against_measurements": {"summary": "Against measurements on dense films and bulk glasses of oxides and oxynitrides, this method's mean error, and its root-mean-square error in a change, were: density 1% low and 5% (45 cases); Young's modulus 18% low and 21% (29 cases); index 1% high and 3% (34 cases); dielectric constant κ 3% low and 37% (76 cases); Tauc gap 13% low and 23% (31 cases, and 1 with no value). Over amorphous materials of all sorts, they were 1% high and 2% for 50 bond lengths, and 1% high and 13% for 53 coordination numbers. No formation energy or thermal conductivity was compared.", "properties": {"density": {"bar": "met", "least_change_taken_as_resolved": "12%"}, "Young's modulus": {"bar": "missed, with an error in a change of 21% (23% among films), against a bar of 11% and 64% for predicting no change", "least_change_taken_as_resolved": "26%"}, "refractive index": {"bar": "missed, with an error in a change of 4.1% among films, against a bar of 3.5% and 19% for predicting no change", "least_change_taken_as_resolved": "7%"}, "dielectric constant κ": {"bar": "missed, with an error in a change of 37% (45% among films), against a bar of 15% and 90% for predicting no change", "least_change_taken_as_resolved": "57%"}, "Tauc gap": {"bar": "missed, with an error in a change of 23%, against a bar of 9% and 39% for predicting no change", "least_change_taken_as_resolved": "26%"}, "mean bond length": {"bar": "missed, with an error in a change of 2.7% among films, against a bar of 2% and 22% for predicting no change", "least_change_taken_as_resolved": "4%"}, "mean coordination number": {"bar": "missed, with an error in a change of 13% (15% among films), against a bar of 10% and 69% for predicting no change", "least_change_taken_as_resolved": "17%"}}}, "atoms_in_the_cell": {"Hf": 4, "Nb": 18, "O": 69, "Ti": 5, "Zr": 3}, "density_g_per_cm3": 5.256, "mean_coordination": 6.0, "mean_bond_length_angstrom": 2.01, "formation_energy_ev_per_atom": -3.109, "static_dielectric_constant": 22.527, "refractive_index": 2.248, "tauc_gap_ev": 4.208, "electronic_dielectric_constant": 4.804, "hse06_gap_between_levels_at_gamma_ev": 4.059, "failures": ["It gave no elastic constants. They came out unstable, which this method's noise can cause."], "structure_from_the_learned_potential": {"cubic_cell_side_angstrom": 10.863, "positions_angstrom": {"Hf": [[4.498, 6.977, 9.178], [10.411, 7.651, 6.46], [3.767, 0.762, 9.249], [7.35, 3.283, 4.633]], "Nb": [[2.212, 2.77, 2.629], [7.348, 4.655, 1.678], [6.226, 9.515, 2.935], [10.403, 2.878, 5.416], [9.881, 5.548, 0.054], [8.776, 2.49, 10.166], [4.893, 6.048, 5.668], [1.571, 7.98, 9.227], [4.056, 2.853, 5.802], [10.625, 5.328, 3.471], [1.141, 2.32, 8.277], [6.968, 8.027, 0.026], [0.325, 8.473, 3.321], [5.835, 3.461, 9.19], [1.506, 0.078, 1.186], [5.679, 0.124, 6.238], [8.721, 10.618, 4.656], [4.416, 6.769, 2.052]], "O": [[6.653, 6.806, 5.466], [5.572, 5.271, 1.709], [6.651, 7.572, 2.43], [4.516, 4.868, 9.733], [9.433, 3.79, 3.886], [0.837, 2.316, 4.345], [1.066, 4.266, 2.694], [10.56, 10.689, 0.711], [6.497, 9.766, 1.036], [1.08, 6.592, 7.46], [7.577, 2.631, 8.686], [3.25, 8.666, 8.954], [1.922, 0.466, 8.123], [5.24, 1.505, 10.41], [6.084, 1.952, 5.64], [0.019, 3.651, 7.19], [7.303, 5.145, 3.597], [0.534, 8.957, 7.88], [6.325, 7.896, 9.189], [9.716, 8.374, 1.89], [8.999, 3.678, 0.774], [10.462, 7.165, 10.159], [9.504, 6.935, 4.489], [4.334, 8.734, 2.76], [8.971, 6.559, 7.315], [10.473, 2.028, 9.455], [7.467, 10.576, 6.241], [5.233, 9.689, 4.891], [4.713, 2.515, 8.008], [2.528, 0.831, 2.84], [6.909, 2.87, 2.591], [4.945, 7.53, 0.314], [7.71, 8.907, 4.206], [2.539, 2.375, 9.685], [0.656, 6.758, 2.57], [8.066, 1.104, 0.259], [1.908, 10.212, 5.395], [1.088, 1.905, 1.248], [6.54, 4.983, 8.208], [1.182, 8.953, 10.762], [3.341, 3.33, 1.293], [8.815, 1.666, 4.965], [2.942, 10.856, 0.044], [9.227, 5.654, 2.01], [4.978, 10.657, 7.904], [3.315, 4.877, 6.235], [10.824, 1.282, 6.726], [0.45, 4.937, 5.247], [2.354, 2.706, 6.695], [4.175, 6.479, 4.039], [0.625, 4.763, 0.18], [3.528, 3.135, 4.058], [10.237, 10.191, 3.651], [1.724, 4.286, 8.647], [2.995, 5.973, 1.367], [8.444, 3.961, 6.215], [9.911, 9.599, 6.068], [2.534, 6.419, 9.754], [1.775, 9.405, 2.576], [6.649, 3.443, 0.124], [5.604, 4.243, 5.498], [4.459, 7.028, 7.178], [0.913, 7.873, 4.963], [5.08, 0.33, 2.646], [8.474, 8.981, 10.303], [3.912, 0.927, 5.446], [9.251, 4.61, 9.339], [7.509, 0.204, 3.176], [7.674, 6.217, 0.213]], "Ti": [[8.336, 4.957, 7.727], [1.557, 4.911, 6.918], [0.786, 10.5, 6.717], [10.087, 8.959, 0.285], [7.69, 7.007, 4.024]], "Zr": [[3.392, 10.287, 3.956], [6.302, 1.3, 1.289], [2.619, 4.444, 10.567]]}}, "structure_relaxed_by_dft": {"cubic_cell_side_angstrom": 10.815, "positions_angstrom": {"Hf": [[4.48, 6.968, 9.136], [10.396, 7.568, 6.405], [3.754, 0.713, 9.203], [7.3, 3.241, 4.622]], "Nb": [[2.192, 2.759, 2.611], [7.314, 4.625, 1.684], [6.204, 9.482, 2.931], [10.355, 2.858, 5.428], [9.85, 5.582, 0.121], [8.74, 2.521, 10.133], [4.874, 6.008, 5.659], [1.559, 7.967, 9.205], [4.039, 2.812, 5.8], [10.562, 5.316, 3.489], [1.136, 2.3, 8.266], [6.942, 8.017, 10.797], [0.288, 8.414, 3.231], [5.801, 3.426, 9.139], [1.515, 0.051, 1.166], [5.686, 0.083, 6.242], [8.703, 10.559, 4.631], [4.399, 6.766, 2.049]], "O": [[6.632, 6.783, 5.476], [5.555, 5.272, 1.655], [6.592, 7.549, 2.43], [4.51, 4.852, 9.652], [9.422, 3.786, 3.826], [0.818, 2.327, 4.311], [1.154, 4.325, 2.78], [10.487, 10.71, 0.739], [6.467, 9.753, 1.027], [1.111, 6.572, 7.43], [7.565, 2.646, 8.615], [3.233, 8.673, 8.928], [1.913, 0.433, 8.113], [5.241, 1.554, 10.307], [6.053, 1.899, 5.58], [10.791, 3.636, 7.222], [7.223, 5.106, 3.612], [0.488, 8.898, 7.849], [6.309, 7.851, 9.089], [9.558, 8.399, 1.82], [8.996, 3.682, 0.821], [10.436, 7.174, 10.126], [9.439, 6.875, 4.48], [4.309, 8.7, 2.746], [8.964, 6.494, 7.274], [10.429, 2.014, 9.434], [7.479, 10.513, 6.236], [5.239, 9.608, 4.879], [4.694, 2.485, 7.919], [2.463, 0.798, 2.844], [6.901, 2.849, 2.575], [4.939, 7.535, 0.299], [7.701, 8.866, 4.17], [2.563, 2.356, 9.634], [0.491, 6.732, 2.368], [8.03, 1.118, 0.251], [1.872, 10.072, 5.386], [1.123, 1.921, 1.21], [6.53, 4.959, 8.141], [1.158, 9.023, 10.707], [3.366, 3.329, 1.304], [8.783, 1.662, 4.917], [3.015, 10.796, 0.091], [9.095, 5.659, 2.052], [5.032, 10.566, 7.928], [3.312, 4.814, 6.215], [10.743, 1.257, 6.699], [0.411, 4.916, 5.282], [2.29, 2.68, 6.653], [4.159, 6.424, 4.022], [0.631, 4.756, 0.226], [3.547, 3.036, 4.044], [10.213, 10.154, 3.603], [1.705, 4.261, 8.633], [2.965, 5.982, 1.367], [8.433, 3.926, 6.159], [9.883, 9.503, 6.0], [2.512, 6.408, 9.726], [1.772, 9.318, 2.532], [6.673, 3.441, 0.102], [5.594, 4.2, 5.517], [4.385, 7.003, 7.135], [0.906, 7.709, 4.823], [5.039, 0.344, 2.659], [8.409, 9.016, 10.153], [3.885, 0.854, 5.499], [9.214, 4.618, 9.357], [7.469, 0.217, 3.159], [7.657, 6.238, 0.198]], "Ti": [[8.325, 4.896, 7.711], [1.551, 4.872, 6.904], [0.775, 10.435, 6.708], [9.983, 9.014, 0.238], [7.633, 6.957, 4.011]], "Zr": [[3.372, 10.235, 3.966], [6.261, 1.289, 1.274], [2.611, 4.435, 10.54]]}}, "run_times": ["melt and quench on the learned potential PET-MAD-S 1.6, 6 runs (99 atoms): 8,394 to 10,618 s each on 4 vCPUs (AMD EPYC).", "r²SCAN+rVV10 relaxation in VASP, 6 runs (99 atoms): 456 to 1,196 s each on 16 vCPUs (AMD EPYC, Intel Xeon).", "r²SCAN response to a field in VASP, 4 runs (99 atoms): 1,679 to 3,039 s each on 16 vCPUs (AMD EPYC, Intel Xeon).", "r²SCAN+rVV10 force constants in VASP, 4 runs (99 atoms): 664 to 1,427 s each on 16 vCPUs (AMD EPYC, Intel Xeon).", "r²SCAN+rVV10 elastic constants in VASP, 5 runs (99 atoms): 1,043 to 1,799 s each on 16 vCPUs (AMD EPYC, Intel Xeon).", "HSE06 levels in VASP, 4 runs (99 atoms): 218 to 399 s each on 16 vCPUs (AMD EPYC, Intel Xeon).", "r²SCAN optical spectrum in VASP, 4 runs (99 atoms): 637 to 781 s each on 16 vCPUs (AMD EPYC, Intel Xeon).", "r²SCAN+rVV10 elastic constants in VASP, with no result: 981 s on 16 vCPUs (Intel Xeon)."]}